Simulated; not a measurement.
{"formula": "V5W5Si6", "space_group": "Amm2", "property": "plasma frequency and Fermi velocity", "method": {"name": "r²SCAN", "program": "The DFT code and BoltzTraP2 26.3.1", "known_error": "In our tests on 28 metals, its plasma frequencies missed the measured ones by 13% in the median and were mostly too high, most of all in the magnets Fe and FeSn, at 1.7 and 2.6 times the measured."}, "notes": ["BoltzTraP2 interpolated the bands from 3960 irreducible k-points. The sums over the Fermi surface are at 300 K, without spin–orbit coupling. The plasma frequency is Drude's, unscreened. All electrons are taken to have one mean free path λ, which isn't calculated. Correlations that make electrons heavier are left out.", "These are the figures of the magnetic order that is given, and can change much with that order.", "The remaining notes are on the crystal's structure and ground state.", "r²SCAN can give a metal moments that are too large, or that the real one lacks, and can choose the wrong order."], "caution": "The crystal's structure or ground state is in some doubt; see the notes after the results.", "structure": {"cell": {"a": 4.832, "b": 12.405, "c": 7.171}, "sites": [["V", "2a", 0, 0, 0], ["V", "8f", 0.2491, 0.1673, 0.2596], ["W", "2b", 0.5, 0, 0.5195], ["W", "4d", 0, 0.1205, 0.6362], ["W", "4e", 0.5, 0.1196, 0.8798], ["Si", "2a", 0, 0, 0.351], ["Si", "2b", 0.5, 0, 0.1614], ["Si", "4d", 0, 0.1983, 0.9607], ["Si", "4e", 0.5, 0.2019, 0.557]], "relaxed_in": "r²SCAN", "starting_structure": "a calculated one from the Alexandria database"}, "values": {"plasma_frequency_eV": 1.86, "rms_fermi_velocity_1e5_m_per_s": 1.61, "resistivity_times_mean_free_path_1e-16_ohm_m2": 26.5, "lowest_plasma_frequency_eV": 1.65, "highest_plasma_frequency_eV": 2.11, "resistivity_times_mean_free_path_along_best_axis_1e-16_ohm_m2": 22.2, "resistivity_times_mean_free_path_along_worst_axis_1e-16_ohm_m2": 29.7}, "ground_state": {"method": "r²SCAN", "program": "dft", "energy_above_hull_meV_per_atom": 0, "magnetic_order": "antiferromagnetic", "kind_of_order_is_decided_in_this_method": false}, "notes_on_the_results": {"notes": ["The plasma frequency is 2.11 eV along a, 1.77 along c and 1.65 along b, with a root mean square of 1.86. On their own k-mesh, these sums have 0.68 states per eV and atom at the Fermi level.", "The resistivity times λ is 22.2 × 10⁻¹⁶ Ω m² along a, 28.8 along c and 29.7 along b, with a harmonic mean of 26.5.", "The remaining notes are on the crystal's structure and ground state.", "The magnetic order is undecided, since the lowest states are too close to rank with confidence."]}, "run_times": {"this_property": ["r²SCAN single point with band energies, 27 runs (32 atoms, 245 k-points, spin-polarised): from 1.9 min (bands at 40 k-points) to 9.0 min (bands at 320 k-points) on 16 vCPUs (AMD EPYC), summing to 2.8 h.", "BoltzTraP2, band interpolation and Boltzmann transport, 5 runs (32 atoms, 26 bands): from 5 s (40 irreducible k-points) to 20 s (1,562 irreducible k-points) on 4 vCPUs (AMD EPYC), summing to 43 s.", "BoltzTraP2, band interpolation and Boltzmann transport (32 atoms, 26 bands, 3,960 irreducible k-points): 81 s on 32 vCPUs (AMD EPYC).", "Together these used 45 vCPU-hours."]}}